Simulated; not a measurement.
{"material": "SnSb₂Te₄ on PtSTe", "family": "stacked monolayers of unlike semiconductors", "design": {"first": "PtSTe", "second": "SnSb2Te4"}, "what": "The band offsets of one monolayer on another. The barrier for an electron is the second sheet's conduction edge less the first's, and for a hole the first's valence edge less the second's. Where a sheet's two faces are of different elements, the one named last faces the other sheet. A polar sheet's free structure may be given either way up. No sheet's stability was tested. Structures are Cartesian, in Å.", "method": "Each free sheet is relaxed in r²SCAN+rVV10 within its structure type, after a rough relaxation in PBEsol. Its band edges against the vacuum are HSE06's, with r²SCAN's shift by spin–orbit coupling. A slightly strained common cell, relaxed in r²SCAN+rVV10, adds the dipole that joining makes. It stands for a twisted or incommensurate stack, on which the spacing and binding depend. The sheets' mixing of states and screening of each other are left out, as are excitons, and an alloy is one ordered cell. All is in VASP, without spin polarisation.", "check_against_measurements": {"summary": "No barrier for electrons was scored against a measurement in this family. Five between dichalcogenides of Mo, W or Pt were missed by 0.07 eV on average (Baranowski 2017, Li 2021, Catanzaro 2023, Zhao 2024, Zhang 2025). The one that was found for another sheet, from MoS₂ into BN, is converted from two measurements for holes that disagree (Xing 2020, Huberich 2026), and the calculation is 1.3 eV under their mean. The barrier for holes failed its check, mostly through doubtful measurements that it missed by up to 2.8 eV, as from WSe₂ into SnS₂ (Zribi 2019). It was 0.4 to 0.5 eV too small into BN from three dichalcogenides (Ulstrup 2019, Sushko 2020, Magorrian 2022), and 0.4 too large from MoSe₂ into PbI₂ (Xiao 2020). From WS₂ into GaS it is 0.97 eV, against 0.58 for stoichiometric GaS and 0.92 for a sulphur-poor film (Lu 2021). The least change below is a guess from those misses. No binding energy was checked.", "properties": {"barrier for electrons": {"bar": "unchecked", "least_change_taken_as_resolved": "0.6 eV"}}, "failed": {"barrier for holes": "an error in a change of 1.12 eV, against a bar of 0.35 and 1.07 for predicting no change, mostly through three doubtful measurements among nine"}}, "caution": "Some of these results are doubtful; see the notes after them.", "first": {"name": "PtSTe", "formula": "PtTeS", "structure_type": "octahedra, like CdI₂", "edges_against_the_facing_vacuum_eV": {"r2SCAN": {"valence": -4.989, "conduction": -3.911}, "HSE06": {"valence": -5.158, "conduction": -3.717}, "HSE06_with_spin_orbit_shift": {"valence": -4.976, "conduction": -3.746}}, "edges_in_this_cell's_zone": ["Γ", "K"], "gap_eV": 1.23, "least_direct_gap_eV": 1.786, "vacuum_rise_from_far_to_facing_side_eV": -1.621, "before_relaxing": {"symbols": ["S", "Pt", "Te"], "cell": [[3.4463, 0.0, 0.0], [-1.72315, 2.984583, 0.0], [0.0, 0.0, 17.243592]], "positions": [[-0.0, 1.989722, 7.0], [0.0, 0.0, 8.359818], [1.72315, 0.994861, 10.243592]]}, "relaxed": {"symbols": ["S", "Pt", "Te"], "cell": [[3.755893, 0.0, 0.0], [-1.877947, 3.252699, 0.0], [0.0, 0.0, 16.6527]], "positions": [[-0.0, 2.168466, 7.0], [-0.0, 0.0, 8.208981], [1.877947, 1.084233, 9.6527]]}}, "second": {"name": "SnSb2Te4", "formula": "SnSb2Te4", "structure_type": "seven planes, like GeBi₂Te₄", "edges_against_the_facing_vacuum_eV": {"r2SCAN": {"valence": -5.018, "conduction": -4.162}, "HSE06": {"valence": -5.117, "conduction": -4.16}, "HSE06_with_spin_orbit_shift": {"valence": -5.003, "conduction": -4.419}}, "edges_in_this_cell's_zone": ["0.12 Å⁻¹ from Γ", "Γ"], "gap_eV": 0.585, "least_direct_gap_eV": 0.7, "vacuum_rise_from_far_to_facing_side_eV": 0.0, "before_relaxing": {"symbols": ["Sn", "Te", "Te", "Sb", "Sb", "Te", "Te"], "cell": [[4.36111, 0.0, 0.0], [-2.180555, 3.776832, 0.0], [0.0, 0.0, 25.060336]], "positions": [[0.0, 0.0, 12.530168], [0.0, 2.517888, 10.63714], [2.180555, 1.258944, 14.423196], [2.180555, 1.258944, 8.655442], [-0.0, 2.517888, 16.404894], [0.0, 0.0, 7.0], [0.0, 0.0, 18.060336]]}, "relaxed": {"symbols": ["Sn", "Te", "Te", "Sb", "Sb", "Te", "Te"], "cell": [[4.321106, 0.0, 0.0], [-2.160553, 3.742188, 0.0], [0.0, 0.0, 25.060537]], "positions": [[0.0, 0.0, 12.530268], [-0.0, 2.494792, 10.636823], [2.160553, 1.247396, 14.423714], [2.160553, 1.247396, 8.658553], [-0.0, 2.494792, 16.401983], [0.0, 0.0, 7.0], [0.0, 0.0, 18.060537]]}}, "alignment": "type I, with both carriers lowest in SnSb₂Te₄", "barriers_from_first_into_second_eV": {"electron": -0.611, "hole": -0.034}, "stack": {"principal_strains": [[-0.0018, -0.0018], [0.0018, 0.0018]], "spacing_A": 3.705, "rigid_binding_meV_per_A2": 15.03, "rise_of_second_sheet_by_the_dipole_eV": 0.061, "before_relaxing": {"symbols": ["S", "Pt", "Te", "S", "Pt", "Te", "S", "Pt", "Te", "S", "Pt", "Te", "Sn", "Te", "Te", "Sb", "Sb", "Te", "Te", "Sn", "Te", "Te", "Sb", "Sb", "Te", "Te", "Sn", "Te", "Te", "Sb", "Sb", "Te", "Te"], "cell": [[7.498093, 0.0, 0.0], [-3.749047, 6.49354, 0.0], [0.0, 0.0, 31.295237]], "positions": [[0.0, 2.164513, 7.0], [0.0, 0.0, 8.208981], [1.874524, 1.082257, 9.6527], [-1.874524, 5.411283, 7.0], [-1.874524, 3.24677, 8.208981], [0.0, 4.329026, 9.6527], [3.749047, 2.164513, 7.0], [3.749047, 0.0, 8.208981], [5.62357, 1.082257, 9.6527], [1.874523, 5.411283, 7.0], [1.874523, 3.24677, 8.208981], [3.749047, 4.329026, 9.6527], [0.309999, 4.499026, 18.764969], [1.559682, 2.334513, 20.658414], [-0.939682, 2.334513, 16.871523], [-0.939682, 2.334513, 22.636684], [1.559682, 2.334513, 14.893254], [0.309999, 4.499026, 24.295237], [0.309999, 4.499026, 13.2347], [4.059046, 2.334513, 18.764969], [5.308729, 0.17, 20.658414], [2.809364, 0.17, 16.871523], [2.809364, 0.17, 22.636684], [5.308729, 0.17, 14.893254], [4.059046, 2.334513, 24.295237], [4.059046, 2.334513, 13.2347], [0.31, 0.17, 18.764969], [-2.189365, 4.499026, 20.658414], [2.809364, 4.499026, 16.871523], [2.809364, 4.499026, 22.636684], [-2.189365, 4.499026, 14.893254], [0.31, 0.17, 24.295237], [0.31, 0.17, 13.2347]]}, "relaxed": {"symbols": ["S", "Pt", "Te", "S", "Pt", "Te", "S", "Pt", "Te", "S", "Pt", "Te", "Sn", "Te", "Te", "Sb", "Sb", "Te", "Te", "Sn", "Te", "Te", "Sb", "Sb", "Te", "Te", "Sn", "Te", "Te", "Sb", "Sb", "Te", "Te"], "cell": [[7.498093, 0.0, 0.0], [-3.749047, 6.49354, 0.0], [0.0, 0.0, 31.423721]], "positions": [[-9.3e-05, 2.166099, 7.001349], [0.000442, 0.000271, 8.212166], [1.875842, 1.082968, 9.664126], [-1.873394, 5.409973, 7.001249], [5.620687, 3.245033, 8.209365], [-0.004986, 4.326329, 9.641125], [3.747078, 2.163567, 7.0], [3.749362, 0.001741, 8.209986], [5.627272, 1.079204, 9.665662], [1.875466, 5.411798, 7.000893], [1.876259, 3.246289, 8.210188], [3.748379, 4.333527, 9.665437], [0.309026, 4.499089, 18.897294], [1.559746, 2.334687, 20.787334], [-0.938626, 2.334428, 17.000237], [-0.93996, 2.334431, 22.774116], [1.560839, 2.334356, 15.02726], [0.309962, 4.498968, 24.423342], [0.315809, 4.502927, 13.378406], [4.058371, 2.33383, 18.897456], [5.308919, 0.170008, 20.787746], [2.807569, 0.169413, 16.999619], [2.809444, 0.169785, 22.773801], [5.309813, 0.169316, 15.025521], [4.059303, 2.334421, 24.423721], [4.058107, 2.332593, 13.355401], [0.311954, 0.171815, 18.897252], [-2.189594, 4.49891, 20.787737], [2.81046, 4.499878, 16.998924], [2.809551, 4.498858, 22.774508], [-2.191767, 4.499735, 15.027402], [0.309524, 0.169967, 24.423642], [0.305879, 0.168254, 13.357135]]}}, "notes_on_the_results": {"warnings": ["One barrier is too near zero for this method to settle the type of alignment."]}, "run_times": ["r²SCAN+rVV10 relaxation of a free sheet in VASP, on 8×8 k-points, 2 runs (3 to 7 atoms): 341 to 630 s each on 16 vCPUs (AMD EPYC, Intel Xeon).", "r²SCAN and HSE06 bands of a free sheet in VASP, on 12×12 k-points, 2 runs (3 to 7 atoms): 122 to 461 s each on 16 vCPUs (AMD EPYC).", "r²SCAN bands of a free sheet with spin–orbit coupling in VASP, on 24×24 k-points, 2 runs (3 to 7 atoms): 206 to 1,059 s each on 16 vCPUs (Intel Xeon).", "r²SCAN+rVV10 search for the stack's spacing in VASP, on 3×3 k-points (33 atoms): 1,068 s on 16 vCPUs (AMD EPYC).", "r²SCAN+rVV10 relaxation of the stack in VASP, on 3×3 k-points (33 atoms): 918 s on 16 vCPUs (Intel Xeon).", "r²SCAN+rVV10 energy and dipole of the stack in VASP, on 3×3 k-points (33 atoms): 591 s on 16 vCPUs (Intel Xeon).", "r²SCAN+rVV10 energy and dipole of the stack's lower sheet in VASP, on 3×3 k-points (12 atoms): 158 s on 16 vCPUs (Intel Xeon).", "r²SCAN+rVV10 energy and dipole of the stack's upper sheet in VASP, on 3×3 k-points (21 atoms): 249 s on 16 vCPUs (AMD EPYC)."]}